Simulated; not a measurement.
{"material": "amorphous La₂Si₂O₇", "defect": "Re in place of Si", "method": "These results are calculated by density functional theory, in the hybrid HSE06 unless a key names another functional. The film is modelled by 6 periodic cells, with no surface, which were chosen from 8 for a low energy, a wide gap and few dangling bonds. First the learned potential PET-MAD-S 1.6 quenched them from the melt at about 70 K/ps, with springs to keep hot anions from pairing. r²SCAN then aged each by keeping whichever of over 100 local disturbances lowered it, and r²SCAN+rVV10 relaxed it to zero stress. Plain r²SCAN then relaxed its atoms once more. Each site is a random Si atom of a cell. The film only relaxes about the defect, and isn't melted or annealed with it, so an impurity that was there during growth may be bonded otherwise. Our plane-wave PAW DFT code relaxed each charge at fixed volume and spin, first in r²SCAN (500 eV) from distorted starts and from the neighbouring charges' structures, and then in HSE06 (450 eV) from the best of those, at Γ. Spin–orbit coupling and zero-point motion are left out. Charged cells have Kumagai and Oba's correction, and vertical levels that of Gake et al., both in our own code, with the film's dielectric constants from perturbation theory in r²SCAN, at Γ in one to three of its cells.", "known_error": "In our tests, mostly on vacancies, H and main-group guests in oxides and nitrides, a site's thermodynamic level in HSE06 moved by 0.05 eV in VASP at the same structures (root mean square), by 0.2 in a cell four times as large, and by 0.2 with 60% more starts, which moved a mean of six sites by 0.1. Most hardly moved, and a few by 1 eV or more. Those starts moved HSE06's vertical levels by 0.4 eV, and formation energies in both HSE06 and r²SCAN by 0.2, apart from two sites in Si₃N₄. Where we compared them, HSE06's gaps of such cells lay from about 1.5 eV under measured ones (SiO₂ and AlN) to about 1 over (Nb₂O₅), so whether a level near an edge is in a real film's gap isn't settled.", "check_against_measurements": "In HSE06, eleven vertical levels in amorphous oxides were 0.9 eV from measured absorption, photoemission and detrapping energies (root mean square), which misses our bar of 0.6, though an absorption also has the attraction that these leave out. The error in a change was 1.2 eV, against 2.1 for predicting none. HSE06's thermodynamic levels in two silicate glasses failed against redox potentials in melts: under 80% of pairs were in order, and changes were worse than predicting none. A melt compensates each charge and these cells don't, and the errors follow the defect's charge, by about 1 eV for each unit.", "definitions": "A level is the Fermi level at which two relaxed charges are equal in energy, whatever barrier lies between them. A vertical level keeps the atoms of its first charge, and has no attraction between electron and hole. Each method's edges are its own highest filled and lowest empty levels of the same cell with nothing added. They can be tail states, and they and the film's own traps can lie on the miscoordinated atoms that a fast quench leaves. U is the level at which a charge gains an electron less that at which it loses one. It is given only at sites where every carrier is on or beside the defect, and the spin on the Re changes in both steps with no bond between anions made or broken, so its mean needn't be the difference of the mean levels. A carrier counts as spread if under about half of it lies in a sphere of 15 atoms' volume. So small a cell can't hold a shallow, hydrogen-like state. A state with no unpaired electron is spin-restricted. Each method has its own state of each charge, which is the lowest that it found, except that one with a spread carrier has to be 0.7 eV lower to count, and one with a carrier trapped elsewhere 0.5 eV. Charges that weren't tried can be lower, as the film itself can trap further carriers. A bond is any contact within 0.45 Å of the covalent radii's sum that no third atom bridges at over 80°. Formation energies have the Fermi level at the method's own valence edge, and exchange atoms with hcp Re and Si. They leave out what the glass itself gained, where undoing the defect shows a gain. If the Re held all the change, its formal valence would be the charge plus 4. An atom's spin or share is that in its Voronoi cell.", "charges_tried": ["+3", "+2", "+1", "0", "−1"], "site": "1 of 6", "place_angstrom": [0.38, 3.47, 0.78], "bonds_of_the_Si_that_was_there_in_r2scan": "O at 1.60, O at 1.63, O at 1.65, O at 1.66 Å", "the_host_cells_atoms_by_number_of_bonds_in_r2scan": {"La": {"6": 1, "7": 9, "8": 8, "9": 2}, "O": {"2": 4, "3": 41, "4": 25}, "Si": {"4": 20}}, "structure_before_relaxing_made_from_the_r2scan_host": {"lattice_angstrom": [[11.653, -0.298, -0.091], [-0.302, 11.568, 0.179], [-0.093, 0.178, 11.72]], "positions_angstrom": {"La1": [3.05, 7.36, 1.51], "La2": [6.47, 0.7, 4.07], "La3": [3.47, 11.09, 6.94], "La4": [6.36, 5.7, 11.92], "La5": [8.95, 8.42, 9.09], "La6": [4.01, 3.7, 6.88], "La7": [3.03, 3.12, 10.58], "La8": [7.84, 4.84, 3.77], "La9": [9.63, 1.43, 6.59], "La10": [5.71, 7.01, 6.27], "La11": [9.17, 8.69, 0.76], "La12": [8.57, 8.97, 4.64], "La13": [1.83, 1.69, 4.44], "La14": [5.5, 8.92, 10.52], "La15": [0.8, 5.25, 5.15], "La16": [1.0, 9.19, 10.08], "La17": [8.25, 2.03, 0.75], "La18": [0.55, 9.43, 4.1], "La19": [9.4, 4.16, 9.6], "La20": [11.39, 0.55, 10.9], "O21": [3.84, 5.47, 2.42], "O22": [8.76, 4.33, 6.16], "O23": [4.44, 1.96, 8.68], "O24": [2.73, 4.1, 4.5], "O25": [10.22, 10.45, 3.8], "O26": [8.05, 2.73, 8.0], "O27": [0.82, 5.03, 11.79], "O28": [10.61, 6.12, 10.33], "O29": [3.31, 9.56, 11.32], "O30": [4.71, 10.83, 9.09], "O31": [1.0, 10.98, 5.93], "O32": [3.72, 4.87, 9.14], "O33": [5.69, 11.17, 6.44], "O34": [7.97, -0.02, 8.05], "O35": [0.23, 3.85, 2.39], "O36": [10.78, 2.97, 7.98], "O37": [6.52, 0.99, 10.16], "O38": [7.56, 9.22, 2.39], "O39": [1.23, 7.6, 6.42], "O40": [7.45, 6.61, 2.19], "O41": [8.63, 6.14, 8.18], "O42": [8.06, 11.12, 5.7], "O43": [10.46, 9.49, 10.63], "O44": [6.14, 7.95, 4.11], "O45": [10.28, 7.98, 2.83], "O46": [1.17, 2.32, 9.37], "O47": [5.41, 7.98, 1.34], "O48": [3.39, 6.13, 6.46], "O49": [8.51, 0.49, 2.81], "O50": [10.4, 10.99, 7.6], "O51": [1.55, 3.96, 7.16], "O52": [1.65, 11.4, 3.25], "O53": [1.45, 2.31, 0.5], "O54": [10.66, 6.03, 1.2], "O55": [1.34, 11.13, 11.65], "O56": [3.66, 11.09, 1.59], "O57": [4.09, 11.18, 4.22], "O58": [7.81, 4.11, 11.17], "O59": [0.66, 1.55, 6.87], "O60": [7.17, 2.53, 5.49], "O61": [6.12, 1.41, 1.72], "O62": [10.69, 6.03, 6.61], "O63": [3.95, 0.71, 10.83], "O64": [10.16, -0.5, 1.01], "O65": [0.85, 6.93, 3.27], "O66": [4.82, 3.41, 0.33], "O67": [7.3, 9.07, 7.2], "O68": [8.18, 6.73, 5.61], "O69": [11.04, 1.25, 2.76], "O70": [9.22, 3.16, 2.77], "O71": [10.53, 2.89, 11.73], "O72": [5.28, 4.91, 4.62], "O73": [1.35, 10.97, 8.48], "O74": [6.67, 3.88, 2.0], "O75": [4.08, 6.75, 11.0], "O76": [11.21, 8.07, 8.29], "O77": [10.62, 8.46, 5.73], "O78": [5.19, 7.18, 8.74], "O79": [3.65, 8.7, 6.68], "O80": [7.6, 7.63, 10.94], "O81": [2.58, 7.3, 8.74], "O82": [3.49, 1.66, 5.88], "O83": [9.09, 1.1, 10.24], "O84": [4.41, 2.93, 3.01], "O85": [7.55, 10.25, 10.46], "O86": [6.26, 4.59, 7.09], "O87": [11.2, 2.86, 4.73], "O88": [2.76, 9.1, 3.09], "O89": [10.27, 5.47, 3.82], "O90": [0.98, 7.61, 11.83], "Si91": [9.04, 5.86, 6.67], "Si92": [5.41, 2.85, 1.72], "Si93": [0.31, 11.45, 7.35], "Si94": [5.01, 0.74, 9.56], "Si95": [6.53, 7.95, 2.53], "Si96": [10.01, -0.03, 2.56], "Si97": [7.11, 10.66, 6.96], "Si98": [7.39, 3.51, 6.77], "Si99": [7.89, 0.19, 9.69], "Si100": [11.33, 7.54, 6.81], "Si101": [3.9, 6.44, 9.42], "Si102": [0.68, 2.85, 7.93], "Si103": [2.75, 7.46, 7.09], "Si104": [-0.1, 6.41, 11.7], "Si105": [10.93, 6.48, 2.76], "Si106": [3.11, 10.69, 3.06], "Si107": [4.08, 4.46, 3.64], "Si108": [2.93, 11.05, 11.85], "Si109": [10.71, 2.8, 3.18], "Re110": [0.38, 3.47, 0.78]}}, "gap_in_hse06_ev": 6.17, "gap_in_r2scan_ev": 4.92, "levels": [{"charges": "+3/+2", "above_valence_edge_in_hse06_ev": 1.46, "below_conduction_edge_in_hse06_ev": 4.7, "above_valence_edge_in_r2scan_ev": 0.95}, {"charges": "+2/+1", "above_valence_edge_in_hse06_ev": 2.71, "below_conduction_edge_in_hse06_ev": 3.45, "above_valence_edge_in_r2scan_ev": 2.11}, {"charges": "+1/0", "above_valence_edge_in_hse06_ev": 3.76, "below_conduction_edge_in_hse06_ev": 2.41, "above_valence_edge_in_r2scan_ev": 3.01}, {"charges": "0/−1", "above_valence_edge_in_hse06_ev": 3.86, "below_conduction_edge_in_hse06_ev": 2.31, "above_valence_edge_in_r2scan_ev": 3.09}], "vertical_levels": [{"from_charge": "+3", "to_charge": "+2", "above_valence_edge_in_hse06_ev": 2.66, "below_conduction_edge_in_hse06_ev": 3.51}, {"from_charge": "+2", "to_charge": "+3", "above_valence_edge_in_hse06_ev": 0.29, "below_conduction_edge_in_hse06_ev": 5.88}, {"from_charge": "+2", "to_charge": "+1", "above_valence_edge_in_hse06_ev": 4.08, "below_conduction_edge_in_hse06_ev": 2.09}, {"from_charge": "+1", "to_charge": "+2", "above_valence_edge_in_hse06_ev": 1.34, "below_conduction_edge_in_hse06_ev": 4.82}, {"from_charge": "+1", "to_charge": "0", "above_valence_edge_in_hse06_ev": 5.4, "below_conduction_edge_in_hse06_ev": 0.77}, {"from_charge": "0", "to_charge": "+1", "above_valence_edge_in_hse06_ev": 1.86, "below_conduction_edge_in_hse06_ev": 4.31}, {"from_charge": "0", "to_charge": "−1", "above_valence_edge_in_hse06_ev": 5.3, "below_conduction_edge_in_hse06_ev": 0.87}, {"from_charge": "−1", "to_charge": "0", "above_valence_edge_in_hse06_ev": 2.47, "below_conduction_edge_in_hse06_ev": 3.69}], "u_by_charge_in_hse06_ev": {"+2": 1.25, "+1": 1.04, "0": 0.1}, "states_in_hse06": [{"charge": "+3", "unpaired_electrons": 0, "lowest_of_the_charges_tried_at_fermi_levels": "below 1.46 eV", "formation_energy_in_r2scan_ev": 0.65, "correction_included_in_hse06_ev": 1.3, "bonds_of_the_added_Re": "O at 1.69, O at 1.73, O at 1.84, O at 1.86, O at 1.86 Å", "unpaired_electrons_tried_in_either_method": [0], "starts": {"HSE06": 1, "r²SCAN": 7}, "largest_force_ev_per_angstrom": 0.023, "relaxed_positions_of_atoms_that_moved_over_0.15_angstrom": {"La7": [3.1, 3.14, 10.39], "La8": [7.42, 4.94, 3.81], "La11": [9.19, 8.5, 0.83], "La13": [1.63, 1.69, 4.68], "La15": [1.05, 5.34, 5.49], "La16": [1.04, 8.96, 10.15], "La17": [8.09, 2.01, 0.71], "La20": [11.16, 0.04, 10.45], "O21": [3.59, 5.46, 2.49], "O24": [2.63, 3.99, 4.58], "O25": [10.34, 10.59, 3.7], "O27": [0.74, 4.68, 12.14], "O28": [10.76, 5.76, 10.49], "O31": [0.89, 10.97, 6.1], "O32": [3.89, 4.9, 9.09], "O35": [0.19, 3.91, 2.76], "O39": [1.23, 7.7, 6.53], "O43": [10.43, 9.26, 10.66], "O44": [6.17, 7.77, 4.08], "O45": [10.24, 7.87, 3.04], "O46": [1.07, 2.27, 9.56], "O49": [8.68, 0.6, 2.62], "O50": [10.42, 11.06, 8.0], "O51": [1.64, 3.87, 7.37], "O52": [1.73, 11.49, 3.5], "O53": [1.78, 2.13, 0.84], "O54": [10.79, 6.0, 1.37], "O55": [1.2, 11.02, 11.62], "O56": [3.48, 11.2, 1.56], "O57": [4.28, 11.11, 4.11], "O59": [0.63, 1.52, 7.04], "O63": [3.8, 0.69, 10.76], "O64": [10.2, -0.69, 0.86], "O65": [0.86, 6.95, 3.56], "O69": [11.27, 1.27, 2.21], "O70": [9.09, 3.32, 2.83], "O71": [10.66, 2.52, 11.66], "O72": [5.14, 4.77, 4.57], "O73": [1.33, 10.86, 8.64], "O74": [6.48, 3.95, 1.97], "O76": [11.15, 7.97, 8.39], "O77": [10.61, 8.6, 5.86], "O84": [4.2, 2.9, 2.89], "O86": [6.29, 4.7, 6.96], "O87": [10.98, 2.84, 4.9], "O89": [10.38, 5.26, 3.9], "O90": [1.14, 7.29, 11.86], "Si93": [0.29, 11.41, 7.55], "Si96": [10.12, -0.03, 2.34], "Si102": [0.67, 2.82, 8.1], "Si104": [-0.01, 6.17, 11.87], "Si105": [11.01, 6.46, 2.93], "Si107": [3.91, 4.38, 3.6], "Si109": [10.43, 3.62, 3.61], "Re110": [0.32, 2.91, 1.22]}}, {"charge": "+2", "unpaired_electrons": 1, "carriers": "on or beside the defect", "lowest_of_the_charges_tried_at_fermi_levels": "above 1.46 eV and below 2.71 eV", "formation_energy_in_r2scan_ev": 1.6, "correction_included_in_hse06_ev": 0.63, "bonds_of_the_added_Re": "O at 1.70, O at 1.79, O at 1.87, O at 1.93, O at 1.94 Å", "atoms_with_most_spin": [{"atom": "Re110", "spin": 0.68}, {"atom": "O71", "spin": 0.11, "from_the_added_atom_angstrom": 1.8, "bonds": "Re at 1.79, La at 2.63, La at 2.75, La at 2.94 Å"}], "unpaired_electrons_tried_in_either_method": [1], "starts": {"HSE06": 1, "r²SCAN": 11}, "largest_force_ev_per_angstrom": 0.017, "relaxed_positions_of_atoms_that_moved_over_0.15_angstrom": {"La7": [3.06, 3.18, 10.43], "La8": [7.44, 4.94, 3.81], "La11": [9.2, 8.5, 0.83], "La13": [1.6, 1.69, 4.63], "La15": [1.03, 5.33, 5.45], "La16": [1.0, 8.98, 10.14], "La20": [11.13, 0.11, 10.49], "O21": [3.63, 5.45, 2.48], "O24": [2.64, 3.99, 4.55], "O25": [10.35, 10.58, 3.7], "O27": [0.7, 4.72, 11.96], "O28": [10.68, 5.96, 10.46], "O31": [0.87, 10.97, 6.07], "O32": [3.86, 4.91, 9.09], "O35": [0.17, 4.0, 2.71], "O37": [6.38, 0.93, 10.17], "O43": [10.4, 9.3, 10.65], "O44": [6.17, 7.76, 4.08], "O45": [10.24, 7.87, 3.03], "O46": [1.09, 2.26, 9.53], "O49": [8.68, 0.56, 2.65], "O50": [10.41, 11.1, 7.99], "O51": [1.64, 3.88, 7.35], "O52": [1.77, 11.46, 3.51], "O53": [1.83, 2.15, 0.85], "O54": [10.78, 6.03, 1.34], "O55": [1.18, 11.03, 11.61], "O56": [3.48, 11.2, 1.54], "O57": [4.33, 11.07, 4.07], "O63": [3.77, 0.7, 10.75], "O64": [10.21, -0.7, 0.88], "O65": [0.85, 6.94, 3.54], "O69": [11.25, 1.29, 2.29], "O70": [9.07, 3.3, 2.88], "O71": [10.57, 2.53, 11.68], "O72": [5.15, 4.75, 4.57], "O73": [1.34, 10.86, 8.6], "O74": [6.49, 3.95, 1.98], "O77": [10.61, 8.58, 5.81], "O83": [8.93, 1.09, 10.24], "O84": [4.23, 2.89, 2.87], "O85": [7.48, 10.23, 10.32], "O86": [6.27, 4.7, 6.97], "O87": [11.01, 2.89, 4.91], "O89": [10.35, 5.27, 3.88], "O90": [1.13, 7.32, 11.84], "Si93": [0.28, 11.43, 7.53], "Si96": [10.16, 0.0, 2.35], "Si99": [7.75, 0.2, 9.64], "Si102": [0.68, 2.81, 8.08], "Si104": [-0.03, 6.19, 11.82], "Si105": [11.0, 6.45, 2.9], "Si107": [3.93, 4.36, 3.59], "Si108": [2.77, 11.06, 11.81], "Si109": [10.45, 3.62, 3.58], "Re110": [0.36, 2.91, 1.2]}}, {"charge": "+1", "unpaired_electrons": 2, "carriers": "on or beside the defect", "lowest_of_the_charges_tried_at_fermi_levels": "above 2.71 eV and below 3.76 eV", "formation_energy_in_r2scan_ev": 3.71, "correction_included_in_hse06_ev": 0.2, "bonds_of_the_added_Re": "O at 1.77, O at 1.81, O at 1.91, O at 2.02, O at 2.04 Å", "atoms_with_most_spin": [{"atom": "Re110", "spin": 1.39}, {"atom": "O53", "spin": 0.16, "from_the_added_atom_angstrom": 1.8, "bonds": "Re at 1.77, La at 2.47 Å"}, {"atom": "O71", "spin": 0.13, "from_the_added_atom_angstrom": 1.8, "bonds": "Re at 1.81, La at 2.55, La at 2.74, La at 2.81 Å"}, {"atom": "O27", "spin": 0.1, "from_the_added_atom_angstrom": 2.0, "bonds": "Si at 1.65, Re at 2.02, La at 2.78 Å"}], "other_minima": [{"uncorrected_energy_over_this_in_hse06_ev": 0.33, "unpaired_electrons": 2}], "unpaired_electrons_tried_in_either_method": [0, 2], "starts": {"HSE06": 2, "r²SCAN": 16}, "largest_force_ev_per_angstrom": 0.043, "relaxed_positions_of_atoms_that_moved_over_0.15_angstrom": {"La8": [7.56, 4.93, 3.79], "La13": [1.6, 1.7, 4.58], "La15": [1.07, 5.32, 5.4], "La16": [0.99, 8.99, 10.14], "La20": [11.2, 0.21, 10.59], "O21": [3.69, 5.47, 2.52], "O25": [10.32, 10.5, 3.68], "O27": [0.99, 4.7, 11.9], "O28": [10.83, 5.85, 10.42], "O31": [0.87, 10.94, 6.05], "O35": [0.33, 3.96, 2.83], "O44": [6.2, 7.8, 4.08], "O45": [10.27, 7.8, 2.91], "O46": [1.12, 2.23, 9.48], "O49": [8.67, 0.55, 2.71], "O50": [10.4, 11.06, 7.93], "O51": [1.61, 3.87, 7.3], "O52": [1.8, 11.43, 3.53], "O53": [1.73, 2.0, 0.71], "O54": [10.91, 5.85, 1.31], "O55": [1.2, 10.97, 11.62], "O56": [3.5, 11.15, 1.56], "O57": [4.36, 11.03, 4.08], "O63": [3.77, 0.7, 10.78], "O64": [10.19, -0.63, 0.89], "O65": [0.89, 6.94, 3.51], "O69": [11.25, 1.27, 2.4], "O70": [9.17, 3.29, 2.84], "O71": [10.53, 2.64, 11.66], "O73": [1.34, 10.85, 8.57], "O87": [11.01, 2.88, 4.96], "O89": [10.39, 5.25, 3.86], "O90": [1.16, 7.35, 11.83], "Si93": [0.28, 11.4, 7.5], "Si96": [10.17, 0.02, 2.4], "Si104": [0.13, 6.1, 11.78], "Si105": [11.05, 6.39, 2.84], "Si109": [10.54, 3.57, 3.58], "Re110": [0.33, 2.96, 1.21]}}, {"charge": "0", "unpaired_electrons": 1, "carriers": "on or beside the defect", "lowest_of_the_charges_tried_at_fermi_levels": "above 3.76 eV and below 3.86 eV", "formation_energy_in_r2scan_ev": 6.72, "bonds_of_the_added_Re": "O at 1.78, O at 1.91, O at 1.92, O at 2.07, O at 2.32 Å", "atoms_with_most_spin": [{"atom": "Re110", "spin": 0.73}, {"atom": "O53", "spin": 0.12, "from_the_added_atom_angstrom": 1.8, "bonds": "Re at 1.78, La at 2.50, La at 2.66 Å"}], "other_minima": [{"uncorrected_energy_over_this_in_hse06_ev": 0.09, "unpaired_electrons": 3}], "unpaired_electrons_tried_in_either_method": [1, 3], "starts": {"HSE06": 3, "r²SCAN": 24}, "largest_force_ev_per_angstrom": 0.037, "relaxed_positions_of_atoms_that_moved_over_0.15_angstrom": {"La11": [9.16, 8.89, 0.66], "La16": [0.86, 9.26, 10.13], "La19": [9.35, 3.96, 9.57], "O25": [10.15, 10.31, 3.62], "O27": [-0.14, 5.17, 10.88], "O28": [10.22, 7.26, 10.91], "O35": [0.45, 3.85, 2.72], "O36": [10.8, 2.79, 8.04], "O43": [10.43, 9.93, 10.51], "O45": [10.5, 7.89, 2.4], "O50": [10.4, 10.97, 7.38], "O54": [11.02, 5.54, 1.29], "O64": [10.06, -0.27, 0.99], "O69": [11.08, 1.2, 2.96], "O70": [9.35, 3.21, 2.72], "O71": [10.44, 2.84, 11.52], "O73": [1.33, 10.84, 8.38], "O80": [7.42, 7.71, 10.94], "O87": [11.1, 2.88, 4.87], "O90": [1.07, 7.46, 11.75], "Si104": [-0.3, 6.62, 11.6], "Si105": [11.05, 6.4, 2.71], "Re110": [0.32, 3.81, 0.8]}}, {"charge": "−1", "unpaired_electrons": 2, "carriers": "on or beside the defect", "lowest_of_the_charges_tried_at_fermi_levels": "above 3.86 eV", "formation_energy_in_r2scan_ev": 9.81, "correction_included_in_hse06_ev": -0.08, "bonds_of_the_added_Re": "O at 1.87, O at 1.96, O at 2.04, O at 2.18, O at 2.24 Å", "atoms_with_most_spin": [{"atom": "Re110", "spin": 1.47}, {"atom": "O71", "spin": 0.14, "from_the_added_atom_angstrom": 2.0, "bonds": "Re at 1.96, La at 2.40, La at 2.52, La at 2.54 Å"}, {"atom": "O53", "spin": 0.12, "from_the_added_atom_angstrom": 1.9, "bonds": "Re at 1.87, La at 2.44, La at 2.51 Å"}], "other_minima": [{"uncorrected_energy_over_this_in_hse06_ev": 0.1, "unpaired_electrons": 4}, {"uncorrected_energy_over_this_in_hse06_ev": 0.12, "unpaired_electrons": 2}, {"uncorrected_energy_over_this_in_hse06_ev": 0.37, "unpaired_electrons": 0}], "unpaired_electrons_tried_in_either_method": [0, 2, 4], "starts": {"HSE06": 4, "r²SCAN": 27}, "largest_force_ev_per_angstrom": 0.023, "relaxed_positions_of_atoms_that_moved_over_0.15_angstrom": {"La2": [6.69, 0.78, 3.92], "La3": [3.22, 11.26, 6.88], "La5": [8.84, 8.53, 9.02], "La6": [3.94, 3.63, 7.0], "La7": [2.83, 3.31, 10.84], "La8": [8.13, 4.78, 3.72], "La9": [9.4, 1.44, 6.73], "La11": [9.33, 8.41, 0.78], "La13": [2.47, 2.0, 3.68], "La14": [5.36, 8.95, 10.61], "La15": [1.02, 5.25, 5.21], "La16": [0.9, 9.07, 10.17], "La17": [8.32, 2.01, 0.48], "La18": [0.66, 9.49, 4.3], "La19": [9.47, 4.29, 9.55], "La20": [11.2, 0.38, 10.55], "O21": [4.25, 5.53, 2.32], "O22": [8.62, 4.4, 6.19], "O23": [4.15, 1.87, 8.68], "O24": [3.11, 4.33, 4.47], "O26": [7.96, 2.9, 8.1], "O27": [0.76, 4.74, 11.66], "O29": [3.29, 9.68, 11.72], "O30": [4.26, 10.77, 9.15], "O31": [0.8, 10.6, 6.41], "O33": [5.43, 11.12, 6.24], "O34": [7.58, 0.06, 7.87], "O35": [0.46, 3.31, 4.06], "O37": [6.23, 0.86, 10.11], "O38": [7.75, 9.14, 2.36], "O41": [8.59, 6.28, 8.12], "O42": [7.9, 11.12, 5.6], "O43": [10.35, 9.35, 10.6], "O45": [10.5, 7.94, 2.88], "O49": [8.71, 0.57, 2.53], "O50": [10.07, 10.9, 7.75], "O52": [2.42, 11.22, 4.33], "O53": [1.98, 2.66, 1.31], "O54": [10.88, 5.97, 1.27], "O55": [1.11, 11.04, 11.71], "O56": [2.99, 11.46, 1.86], "O57": [4.94, 10.76, 3.49], "O59": [0.44, 1.41, 7.03], "O60": [6.98, 2.51, 5.66], "O61": [6.18, 1.4, 1.57], "O63": [3.7, 0.77, 10.98], "O64": [10.3, -0.7, 0.87], "O65": [1.06, 6.87, 3.33], "O66": [4.94, 3.49, 0.31], "O67": [7.16, 9.08, 7.05], "O69": [11.29, 1.17, 2.5], "O70": [10.03, 3.24, 2.09], "O71": [10.39, 2.65, 11.26], "O72": [5.72, 5.09, 4.49], "O73": [0.84, 11.1, 8.95], "O74": [6.95, 3.79, 1.95], "O79": [3.55, 8.81, 6.65], "O82": [3.52, 1.78, 5.7], "O83": [8.82, 0.91, 10.1], "O84": [4.7, 3.03, 3.01], "O85": [7.28, 10.15, 10.13], "O86": [6.11, 4.66, 7.14], "O87": [9.62, 2.32, 4.55], "O89": [10.47, 5.42, 3.87], "O90": [1.18, 7.35, 11.8], "Si92": [5.61, 2.88, 1.63], "Si93": [0.0, 11.34, 7.59], "Si94": [4.66, 0.68, 9.62], "Si96": [10.16, -0.11, 2.35], "Si97": [6.85, 10.65, 6.78], "Si98": [7.26, 3.59, 6.84], "Si99": [7.57, 0.13, 9.51], "Si104": [0.04, 6.2, 11.72], "Si105": [11.14, 6.45, 2.82], "Si106": [3.41, 10.57, 3.19], "Si107": [4.47, 4.63, 3.61], "Si108": [2.67, 11.15, 12.05], "Si109": [10.68, 2.51, 3.4], "Re110": [0.16, 3.0, 1.05]}}]}